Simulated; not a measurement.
{"formula": "VF4", "space_group": "P2_1/c", "property": "orbital make-up of the electronic states", "method": {"name": "r²SCAN+U+rVV10 (U = 1 eV on V), with Löwdin's projections of the states", "program": "our DFT code", "known_error": "In our tests on eleven compounds of Cr to Ni, VASP's U, which acts on other orbitals than our DFT code's, gave the d states 1 to 9 points more of the valence edge, in one made the lowest empty state another band's, and moved the d states' centre up by up to 0.4 eV and the anion's p down by up to 0.6 in the five where those were compared, while another choice of orbitals often changes a share by 10 to 60% of itself."}, "notes": ["Our DFT code projects the states on free atoms' orbitals, made orthogonal by Löwdin's method, and our own script averages over energy, so counts and shares are approximate.", "A shell's centre is the mean energy of the middle 80% of its filled states, over all its element's atoms, and its marks are the means around their 10% and 90% points. Its count includes its share of the bonds, so a formally empty shell has one too.", "What a shell has below the lowest energy that is counted, as in the 2s bands of N, O and F, is left out, so its count can be short.", "Energies are from the valence-band top, and states are counted down to −12 eV. A shell may have gaps between its marks, so its centre is a mean and needn't be a level. Weight in a distant band can pull a mark far out, and the centre too.", "The U lowers the filled states of the shell that it acts on and raises the empty ones, so these figures depend on its size.", "The shares of the highest filled and the lowest empty state are means over any states that are degenerate with them. Those within 0.3 eV can differ, since a flatter band nearby can outweigh that state.", "The rest of the states lies in shells that aren't named, such as most elements' outer s, or in no orbital, as between the atoms. Most metals' empty p shells aren't projected on, so their neighbours' counts and shares take in part of that weight.", "The remaining notes are on the crystal's structure and ground state.", "In our tests on five chlorides and bromides, the gap in r²SCAN with a U was up to 1.5 eV too narrow. We have tested no fluoride, whose gap may be several eV too narrow.", "r²SCAN+U+rVV10 can choose the wrong magnetic order, or give one to a crystal that really has none.", "A U can give moments to a compound with one d electron that really has none, as it does the metal SrVO₃, and VO₂, whose ions really pair."], "caution": "The crystal's structure or ground state is in some doubt; see the notes after the results.", "structure": {"cell": {"a": 5.205, "b": 4.931, "c": 5.333, "beta": 118.09}, "sites": [["V", "2a", 0, 0, 0], ["F", "4e", 0.1056, 0.1878, 0.3516], ["F", "4e", 0.3503, 0.6253, 0.6355]], "relaxed_in": "r²SCAN+U+rVV10 (U = 1 eV on V)", "starting_structure": "a measured one from the Crystallography Open Database"}, "values": {"filled_shells": {"V 3d": {"electrons_per_atom": 2.7, "centre_eV": -3.63, "lower_mark_eV": -6.0, "upper_mark_eV": -0.1}, "F 2p": {"electrons_per_atom": 5.5, "centre_eV": -3.76, "lower_mark_eV": -5.6, "upper_mark_eV": -2.4}}, "shares_within_0.3_eV_of_the_valence_band_top_percent": {"V 3d": 76, "F 2p": 22, "the rest": 2}, "shares_within_0.3_eV_of_the_conduction_band_bottom_percent": {"V 3d": 76, "F 2p": 22, "the rest": 2}, "shares_of_the_highest_filled_state_percent": {"V 3d": 74, "F 2p": 24, "the rest": 2}, "shares_of_the_lowest_empty_state_percent": {"V 3d": 78, "F 2p": 21, "the rest": 2}}, "ground_state": {"method": "r²SCAN+U+rVV10", "program": "our DFT code", "energy_above_hull_meV_per_atom": 0, "magnetic_order": "antiferromagnetic"}, "notes_on_the_results": {"notes": ["The remaining notes are on the crystal's structure and ground state.", "Its volume ends 6% smaller than in the measured structure from which it began. The calculation leaves out thermal and zero-point expansion.", "The electrons with a U may settle in several states, and this is the lowest that a search found in this cell."]}, "run_times": {"this_property": ["Our DFT code, r²SCAN+U+rVV10 single point with density of states (10 atoms, 180 k-points, 1,584-point k-mesh for the density of states, spin-polarised): 58 s on 16 vCPUs (AMD EPYC)."]}}